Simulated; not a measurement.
{"material": "bilayer TiTeSe", "family": "van der Waals bilayers", "design": {"layer": "TiTeSe"}, "joint": "bilayer TiTeSe", "method": "Two layers in vacuum, at 0 K, with their atoms and lattice relaxed in r²SCAN+rVV10 (PAW, 500 eV, and 700 eV for the lattice). They are also pressed up to 1.2 Å closer and relaxed again, and the lower minimum is kept. Stiffnesses are those between the layers' centres of mass, with each plane of atoms free to move as a whole, and that for shear is the mean of two directions. The parted layers keep the joint's lattice. Where a crystal has two unlike gaps that alternate, only one is calculated. Band gaps are found on a k-mesh, where any spin–orbit shift is r²SCAN's, and any shift to HSE06 is interpolated from a mesh that may be coarser. Energies and forces have no spin–orbit coupling or dipole correction. No other stacking, magnetic order or charge-density wave is sought.", "check_against_measurements": {"summary": "Against the shear modes of few-layer graphene, hBN and 18 stacks of chalcogenides, measured by Raman scattering or pump and probe, the mean shear stiffness was 38% off in a change between two of them, and it met the check's bar only without Bi₂Te₃ (Zhao et al., 2014), which had been set aside beforehand. It was too low in every case, and by 26 to 62% in the tellurides, among them MnBi₂Te₄ (Bartram et al., 2022), the only magnet or ternary, and one crystal's softer direction was threefold off (Froehlicher et al., 2017). Against breathing modes the normal stiffness was too low in 17 of 20 crystals, and most of its error is from Bi₂Te₃ and MnBi₂Te₄, whose measurements others contradict. The gap was 0.15 Å wider on average than 26 bulk crystals' (Crystallography Open Database), or 0.08 Å without the four whose outermost atoms are pnictogens. The work of separation missed its bar, and at 0.19 J/m² off in a change did no better than predicting none.", "properties": {"shear stiffness": {"bar": "met", "least_change_taken_as_resolved": "40%"}, "normal stiffness": {"bar": "missed, with an error in a change of 76% on all 20 crystals, against a bar of 28%, and 104% for predicting no change", "least_change_taken_as_resolved": "80%"}, "gap between the layers": {"bar": "missed, with an error in a change of 0.33 Å, against a bar of 0.15, and 0.64 for predicting no change", "least_change_taken_as_resolved": "0.35 Å"}}, "failed": {"work of separation": "an error in a change of 0.19 J/m², against a bar of 0.10 and 0.19 for predicting no change"}}, "start": "The layers began as they lie in a library's structure of the crystal, which a learned potential had relaxed. The library doesn't list that structure as measured. Their gap began at 3.44 Å. Once relaxed, they were pressed 1.2 Å closer and relaxed again, which led to the same energy, within 0.002 J/m².", "spins": "The calculation has no spin polarisation.", "k_mesh": [17, 17], "values": {"normal_stiffness_GPa_per_nm": 59.1, "breathing_mode_per_cm": 30.2, "breathing_mode_share_of_rigid_motion": 1.0, "shear_stiffness_GPa_per_nm": 19.4, "shear_modes_per_cm": [17.3, 17.3], "gap_between_outermost_nuclei_angstrom": 3.234, "nearest_atoms": "Te–Se", "nearest_distance_angstrom": 3.86, "work_of_separation_J_per_m2": 0.33, "rigid_pull_angstrom_and_J_per_m2": [[-0.359, 0.0564], [-0.179, 0.0117], [0.001, 0.0], [0.181, 0.0085], [0.361, 0.0285], [0.541, 0.0541], [0.721, 0.0818], [0.901, 0.1091], [1.081, 0.1348]], "one_layer_as_it_lies_in_the_joint": {"method": "r²SCAN+rVV10 without spin–orbit coupling", "band_gap_eV": 0}, "bilayer": {"method": "r²SCAN+rVV10 without spin–orbit coupling", "band_gap_eV": 0}}, "structure_before_relaxing": {"lattice_angstrom": [[3.6851, 0.0, 0.0], [-1.8426, 3.1914, 0.0], [0.0, 0.0, 25.92]], "symbols": ["Ti", "Se", "Te", "Ti", "Se", "Te"], "positions_angstrom": [[0.0, 0.0, 9.431], [0.0, 2.128, 8.043], [1.843, 1.064, 11.242], [0.0, 0.0, 16.066], [0.0, 2.128, 14.678], [1.843, 1.064, 17.877]], "layer": [0, 0, 0, 1, 1, 1]}, "structure": {"lattice_angstrom": [[3.6525, 0.0, 0.0], [-1.8263, 3.1632, 0.0], [0.0, 0.0, 25.92]], "symbols": ["Ti", "Se", "Te", "Ti", "Se", "Te"], "positions_angstrom": [[0.0, 0.0, 9.52], [0.0, 2.109, 8.121], [1.826, 1.054, 11.341], [0.0, 0.0, 15.974], [0.0, 2.109, 14.575], [1.826, 1.054, 17.798]], "layer": [0, 0, 0, 1, 1, 1]}, "run_times": ["r²SCAN+rVV10 relaxation of the lattice in the DFT code, 2 runs (6 atoms): 126 to 288 s each on 4 vCPUs (AMD EPYC).", "r²SCAN+rVV10 relaxation, 3 runs (3 to 6 atoms): 23 to 50 s each on 4 vCPUs (AMD EPYC).", "r²SCAN+rVV10 single points, 6 runs (6 atoms): 82 to 613 s each on 4 vCPUs (AMD EPYC).", "r²SCAN+rVV10 band edges, 2 runs (3 to 6 atoms): 6 to 9 s each on 16 vCPUs (AMD EPYC)."]}